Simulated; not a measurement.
{"formula": "Ca2Mg2Cu3", "space_group": "C2/m", "property": "Bader charges", "method": {"name": "r²SCAN, with Bader's analysis of the density", "program": "our DFT code", "known_error": "In our tests on over 100 crystals, our DFT code's and VASP's mean charges of an element differed by 0.01 e in the median, and by about 0.3 e at most, in perchlorates, where our DFT code's match a calculation with all the electrons."}, "notes": ["Sites are numbered by element in the order of the structure's list, and are given only where an element's atoms differ by 0.05 e or more.", "A Bader charge is not an oxidation state: in a salt it's usually smaller, and in an alloy it also counts how the atoms share the space.", "Our own script averages the atoms' charges, and gives any maximum of the density on a bond between two like atoms of a non-metal or metalloid to those atoms.", "Electrons between the atoms, as in an electride, count as an atom's unless the density has a maximum there."], "structure": {"cell": {"a": 15.829, "b": 4.283, "c": 11.951, "beta": 131.02}, "sites": [["Ca", "4i", 0.0496, 0, 0.3661], ["Ca", "4i", 0.3113, 0, 0.2492], ["Mg", "4i", 0.3303, 0, 0.7133], ["Mg", "4i", 0.4114, 0, 0.0326], ["Cu", "4i", 0.0727, 0, 0.1291], ["Cu", "4i", 0.1977, 0, 0.9382], ["Cu", "4i", 0.2608, 0, 0.4479]], "relaxed_in": "r²SCAN", "starting_structure": "a calculated one from the Alexandria database"}, "values": {"mean_charges_e": {"Ca": 1.21, "Mg": 1.31, "Cu": -1.68}, "charges_of_unlike_sites_e": {"Ca1": 1.18, "Ca2": 1.25, "Mg1": 1.28, "Mg2": 1.34, "Cu1": -1.87, "Cu2": -1.52, "Cu3": -1.67}, "mean_basin_volumes_Å3": {"Ca": 18.7, "Mg": 9.6, "Cu": 32.1}}, "ground_state": {"method": "r²SCAN", "program": "our DFT code", "energy_above_hull_meV_per_atom": 72, "magnetic_order": "none"}, "run_times": {"this_property": ["Our DFT code, r²SCAN single point with Bader charges (14 atoms, 300 k-points): 20 s on 16 vCPUs (AMD EPYC)."]}}